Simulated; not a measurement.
{"formula": "Zr2OsSi2", "space_group": "P4/mbm", "property": "Bader charges", "method": {"name": "r²SCAN, with Bader's analysis of the density", "program": "our DFT code", "known_error": "In our tests on over 100 crystals, our DFT code's and VASP's mean charges of an element differed by 0.01 e in the median, and by about 0.3 e at most, in perchlorates, where our DFT code's match a calculation with all the electrons."}, "notes": ["A Bader charge is not an oxidation state: in a salt it's usually smaller, and in an alloy it also counts how the atoms share the space.", "Our own script averages the atoms' charges, and gives any maximum of the density on a bond between two like atoms of a non-metal or metalloid to those atoms.", "Electrons between the atoms, as in an electride, count as an atom's unless the density has a maximum there.", "The values leave out spin–orbit coupling."], "structure": {"cell": {"a": 6.315, "c": 4.176}, "sites": [["Zr", "4g", 0.1741, 0.6741, 0], ["Os", "2b", 0, 0, 0.5], ["Si", "4h", 0.3645, 0.8645, 0.5]], "relaxed_in": "r²SCAN", "starting_structure": "a calculated one from the Open Quantum Materials Database"}, "values": {"mean_charges_e": {"Zr": 1.51, "Os": -1.59, "Si": -0.72}, "mean_basin_volumes_Å3": {"Zr": 13.9, "Os": 23.3, "Si": 16.1}}, "ground_state": {"method": "r²SCAN", "program": "our DFT code", "energy_above_hull_meV_per_atom": 12, "magnetic_order": "none"}, "run_times": {"this_property": ["Our DFT code, r²SCAN single point with Bader charges (10 atoms, 512 k-points): 37 s on 4 vCPUs (Intel Xeon)."]}}